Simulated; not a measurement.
{"material": "In₀.₀₆₂₅Al₀.₆₈₇₅Ga₀.₂₅N/Al₀.₀₆₂₅Ga₀.₉₃₇₅N on GaN(0001)", "family": "junctions of wurtzite nitrides and oxides", "design": {"substrate": "GaN", "face": "0001", "first": "In0.0625Al0.6875Ga0.25N", "second": "Al0.0625Ga0.9375N"}, "junction": "In₀.₀₆₂₅Al₀.₆₈₇₅Ga₀.₂₅N/Al₀.₀₆₂₅Ga₀.₉₃₇₅N on GaN(0001)", "substrate": "GaN", "face": "0001", "method": "VASP. Each layer is strained to the substrate's lattice and relaxed in r²SCAN+rVV10. Its band edges are HSE06's, plus the shift that spin–orbit coupling gives the valence edge in r²SCAN. A superlattice of the two, relaxed in r²SCAN, lines them up. An alloy's conduction edge is the centre of its lowest unfolded valley.", "check_against_measurements": {"summary": "Against ten measured wurtzite junctions, all with GaN or ZnO as one side, changes in the barrier for holes were worse than predicting none. That comes from ScAlN on GaN, which missed a second-hand value (Jin et al., 2020, as quoted by Lonergan et al., 2026) by 0.79 eV. Our DFT code gives the same barrier within 0.01, and the cause is unchecked. Scandium was left out of these rules after that was seen. The other nine missed by 0.07 on average, where their measured barriers average only 0.11 and none is over 0.25, so they miss the bar too. Of four barriers for electrons, two came out at about half the measured value, and one at over twice it. Larger barriers are unchecked, and the gaps weren't scored.", "properties": {"barrier for electrons": {"bar": "missed, with only four measured junctions against the six needed, which were 0.18 eV off on barriers that average 0.33", "least_change_taken_as_resolved": "0.35 eV"}, "barrier for holes": {"bar": "missed, with an error in a change of 0.25 eV, or 0.09 without one junction with scandium, where predicting no change has 0.17 and the bar is half of that", "least_change_taken_as_resolved": "0.35 eV"}}, "failed": {"barrier for holes, counting one junction with scandium, which was then left out of the family": "an error in a change of 0.25 eV, against a bar of 0.09 and 0.17 for predicting no change"}}, "limits": "The atoms are at rest and the interfaces abrupt. Each layer is taken as coherent and uniform, whether or not it could be grown so. This method's gaps are mostly too small, by up to about 0.3 eV in cubic III–V compounds, 0.5 in cubic II–VI ones and 0.9 in ZnO, so it can close a narrow gap that is really open. On this polar face the layers' polarisation gives them fields. The barriers are the steps at the interfaces, without those. An alloy's small cell can split its top valence bands without any strain, which lifts its valence edge. The small cell also mixes the valleys, so the conduction edge can lie 0.3 eV above the cell's lowest level, and is then uncertain by about 0.1. The line-up is the mean over two cuts of the alloy's cell, of which the first is shown.", "definition": "A barrier is the step in energy that a carrier meets in passing from the first layer into the second, as the mean of the superlattice's two interfaces. For electrons it is the second layer's conduction edge less the first's, and for holes the first layer's valence edge less the second's.", "barriers_eV": {"HSE06": {"electrons": -0.531, "holes": -0.335}, "HSE06 with spin–orbit coupling": {"electrons": -0.531, "holes": -0.336}}, "alignment_as_calculated": "of type I, with both carriers in the second layer, though its smaller barrier is near enough to zero for the method's error to change the type", "fields_along_0001_in_the_superlattices_layers_MV_per_cm": [2.9, -2.4], "first_layer": {"material": "In0.0625Al0.6875Ga0.25N", "cell": "one special quasirandom structure of 32 atoms", "unstrained_a_by_Vegards_law_A": 3.149, "mean_strain_in_plane_percent": 1.05, "strain_along_growth_axis_percent": -0.35, "mean_tensile_stress_in_plane_GPa": 4.9, "mean_bond_lengths_A": {"Al–N": 1.907, "Ga–N": 1.96, "In–N": 2.097}, "band_gap_eV": {"HSE06": 4.215, "HSE06 with spin–orbit coupling": 4.213}, "HSE06_valleys_above_conduction_edge_eV": {"Γ": [0.0], "U": [1.53, 1.57, 1.55], "K": [2.02], "M": [2.24, 2.32, 2.2]}, "r2SCAN_splitting_of_top_two_valence_bands_by_strain_and_the_cells_low_symmetry_eV": 0.049, "structure_before_relaxing": {"cell_A": [[6.364, 0.0, 0.0], [-3.182, 5.511, 0.0], [0.0, 0.0, 10.075]], "symbols": ["In", "N", "Al", "N", "Al", "N", "Ga", "N", "Al", "N", "Ga", "N", "Al", "N", "Al", "N", "Ga", "N", "Al", "N", "Al", "N", "Al", "N", "Al", "N", "Ga", "N", "Al", "N", "Al", "N"], "positions_A": [[0.0, 1.837, 1.259], [0.0, 1.837, 3.148], [1.591, 0.919, 3.778], [1.591, 0.919, 0.63], [0.0, 1.837, 6.297], [0.0, 1.837, 8.186], [1.591, 0.919, 8.815], [1.591, 0.919, 5.667], [-1.591, 4.593, 1.259], [-1.591, 4.593, 3.148], [0.0, 3.674, 3.778], [0.0, 3.674, 0.63], [-1.591, 4.593, 6.297], [-1.591, 4.593, 8.186], [0.0, 3.674, 8.815], [0.0, 3.674, 5.667], [3.182, 1.837, 1.259], [3.182, 1.837, 3.148], [4.773, 0.919, 3.778], [4.773, 0.919, 0.63], [3.182, 1.837, 6.297], [3.182, 1.837, 8.186], [4.773, 0.919, 8.815], [4.773, 0.919, 5.667], [1.591, 4.593, 1.259], [1.591, 4.593, 3.148], [3.182, 3.674, 3.778], [3.182, 3.674, 0.63], [1.591, 4.593, 6.297], [1.591, 4.593, 8.186], [3.182, 3.674, 8.815], [3.182, 3.674, 5.667]]}, "structure_after_relaxing": {"cell_A": [[6.364, 0.0, 0.0], [-3.182, 5.511, 0.0], [0.0, 0.0, 10.102]], "symbols": ["In", "N", "Al", "N", "Al", "N", "Ga", "N", "Al", "N", "Ga", "N", "Al", "N", "Al", "N", "Ga", "N", "Al", "N", "Al", "N", "Al", "N", "Al", "N", "Ga", "N", "Al", "N", "Al", "N"], "positions_A": [[-0.01, 1.842, 1.259], [-0.0, 1.796, 3.389], [1.605, 0.905, 3.834], [1.683, 0.829, 0.6], [-0.002, 1.831, 6.29], [-0.036, 1.859, 8.207], [1.606, 0.911, 8.771], [1.602, 0.906, 5.738], [-1.58, 4.593, 1.221], [-1.586, 4.635, 3.14], [0.004, 3.701, 3.823], [-0.001, 3.816, 0.568], [-1.596, 4.588, 6.312], [-1.602, 4.546, 8.194], [-0.0, 3.694, 8.776], [0.003, 3.686, 5.779], [3.189, 1.827, 1.239], [3.186, 1.793, 3.223], [4.761, 0.904, 3.837], [4.679, 0.828, 0.538], [3.184, 1.84, 6.298], [3.217, 1.871, 8.188], [4.757, 0.909, 8.764], [4.762, 0.903, 5.735], [1.578, 4.602, 1.206], [1.588, 4.64, 3.129], [3.18, 3.684, 3.773], [3.182, 3.713, 0.63], [1.597, 4.59, 6.32], [1.601, 4.586, 8.21], [3.181, 3.676, 8.807], [3.18, 3.678, 5.739]]}}, "second_layer": {"material": "Al0.0625Ga0.9375N", "cell": "one special quasirandom structure of 32 atoms", "unstrained_a_by_Vegards_law_A": 3.177, "mean_strain_in_plane_percent": 0.16, "strain_along_growth_axis_percent": -0.05, "mean_tensile_stress_in_plane_GPa": 0.8, "mean_bond_lengths_A": {"Al–N": 1.897, "Ga–N": 1.948}, "band_gap_eV": {"HSE06": 3.349, "HSE06 with spin–orbit coupling": 3.346}, "HSE06_valleys_above_conduction_edge_eV": {"Γ": [0.0], "U": [2.1, 2.1, 2.1], "K": [2.98], "M": [3.01, 3.01, 3.01]}, "r2SCAN_splitting_of_top_two_valence_bands_by_strain_and_the_cells_low_symmetry_eV": 0.004, "structure_before_relaxing": {"cell_A": [[6.364, 0.0, 0.0], [-3.182, 5.511, 0.0], [0.0, 0.0, 10.326]], "symbols": ["Al", "N", "Ga", "N", "Ga", "N", "Ga", "N", "Ga", "N", "Ga", "N", "Ga", "N", "Ga", "N", "Ga", "N", "Ga", "N", "Ga", "N", "Ga", "N", "Ga", "N", "Ga", "N", "Ga", "N", "Ga", "N"], "positions_A": [[0.0, 1.837, 1.291], [0.0, 1.837, 3.227], [1.591, 0.919, 3.872], [1.591, 0.919, 0.645], [0.0, 1.837, 6.454], [0.0, 1.837, 8.39], [1.591, 0.919, 9.035], [1.591, 0.919, 5.809], [-1.591, 4.593, 1.291], [-1.591, 4.593, 3.227], [0.0, 3.674, 3.872], [0.0, 3.674, 0.645], [-1.591, 4.593, 6.454], [-1.591, 4.593, 8.39], [0.0, 3.674, 9.035], [0.0, 3.674, 5.809], [3.182, 1.837, 1.291], [3.182, 1.837, 3.227], [4.773, 0.919, 3.872], [4.773, 0.919, 0.645], [3.182, 1.837, 6.454], [3.182, 1.837, 8.39], [4.773, 0.919, 9.035], [4.773, 0.919, 5.809], [1.591, 4.593, 1.291], [1.591, 4.593, 3.227], [3.182, 3.674, 3.872], [3.182, 3.674, 0.645], [1.591, 4.593, 6.454], [1.591, 4.593, 8.39], [3.182, 3.674, 9.035], [3.182, 3.674, 5.809]]}, "structure_after_relaxing": {"cell_A": [[6.364, 0.0, 0.0], [-3.182, 5.511, 0.0], [0.0, 0.0, 10.33]], "symbols": ["Al", "N", "Ga", "N", "Ga", "N", "Ga", "N", "Ga", "N", "Ga", "N", "Ga", "N", "Ga", "N", "Ga", "N", "Ga", "N", "Ga", "N", "Ga", "N", "Ga", "N", "Ga", "N", "Ga", "N", "Ga", "N"], "positions_A": [[-0.0, 1.837, 1.282], [-0.0, 1.837, 3.179], [1.585, 0.922, 3.859], [1.556, 0.939, 0.671], [0.0, 1.837, 6.452], [-0.0, 1.837, 8.399], [1.588, 0.92, 9.043], [1.589, 0.92, 5.811], [-1.59, 4.594, 1.284], [-1.591, 4.593, 3.234], [-0.0, 3.667, 3.859], [0.0, 3.634, 0.671], [-1.589, 4.594, 6.45], [-1.588, 4.594, 8.404], [-0.0, 3.671, 9.043], [-0.0, 3.672, 5.811], [3.182, 1.836, 1.284], [3.182, 1.837, 3.234], [4.779, 0.922, 3.859], [4.808, 0.939, 0.671], [3.182, 1.835, 6.45], [3.182, 1.834, 8.404], [4.776, 0.92, 9.043], [4.775, 0.92, 5.811], [1.59, 4.594, 1.284], [1.591, 4.593, 3.234], [3.182, 3.674, 3.868], [3.182, 3.674, 0.65], [1.589, 4.594, 6.45], [1.588, 4.594, 8.404], [3.182, 3.674, 9.033], [3.182, 3.674, 5.82]]}}, "superlattice_before_relaxing": {"cell_A": [[6.364, 0.0, 0.0], [-3.182, 5.511, 0.0], [0.0, 0.0, 30.649]], "symbols": ["In", "N", "Al", "N", "Al", "N", "Ga", "N", "Al", "N", "Ga", "N", "Al", "N", "Al", "N", "Ga", "N", "Al", "N", "Al", "N", "Al", "N", "Al", "N", "Ga", "N", "Al", "N", "Al", "N", "In", "N", "Al", "N", "Al", "N", "Ga", "N", "Ga", "N", "Al", "N", "Al", "N", "Ga", "N", "Al", "N", "Ga", "N", "Ga", "N", "Ga", "N", "Ga", "N", "Ga", "N", "Ga", "N", "Ga", "N", "Ga", "N", "Ga", "N", "Ga", "N", "Ga", "N", "Ga", "N", "Ga", "N", "Ga", "N", "Ga", "N", "Al", "N", "Ga", "N", "Ga", "N", "Ga", "N", "Ga", "N", "Ga", "N", "Ga", "N", "Ga", "N"], "positions_A": [[-0.01, 1.842, 1.259], [-0.0, 1.796, 3.389], [1.605, 0.905, 3.834], [1.683, 0.829, 0.6], [-0.002, 1.831, 6.29], [-0.036, 1.859, 8.207], [1.606, 0.911, 8.771], [1.602, 0.906, 5.738], [-1.58, 4.593, 1.221], [-1.586, 4.635, 3.14], [0.004, 3.701, 3.823], [-0.001, 3.816, 0.568], [-1.596, 4.588, 6.312], [-1.602, 4.546, 8.194], [-0.0, 3.694, 8.776], [0.003, 3.686, 5.779], [3.189, 1.827, 1.239], [3.186, 1.793, 3.223], [4.761, 0.904, 3.837], [4.679, 0.828, 0.538], [3.184, 1.84, 6.298], [3.217, 1.871, 8.188], [4.757, 0.909, 8.764], [4.762, 0.903, 5.735], [1.578, 4.602, 1.206], [1.588, 4.64, 3.129], [3.18, 3.684, 3.773], [3.182, 3.713, 0.63], [1.597, 4.59, 6.32], [1.601, 4.586, 8.21], [3.181, 3.676, 8.807], [3.18, 3.678, 5.739], [-0.01, 1.842, 11.362], [-0.0, 1.796, 13.491], [1.605, 0.905, 13.936], [1.683, 0.829, 10.703], [-1.58, 4.593, 11.324], [-1.586, 4.635, 13.243], [0.004, 3.701, 13.925], [-0.001, 3.816, 10.67], [3.189, 1.827, 11.342], [3.186, 1.793, 13.326], [4.761, 0.904, 13.939], [4.679, 0.828, 10.641], [1.578, 4.602, 11.309], [1.588, 4.64, 13.231], [3.18, 3.684, 13.875], [3.182, 3.713, 10.732], [-0.0, 1.837, 16.436], [-0.0, 1.837, 18.332], [1.585, 0.922, 19.013], [1.556, 0.939, 15.824], [0.0, 1.837, 21.605], [-0.0, 1.837, 23.552], [1.588, 0.92, 24.197], [1.589, 0.92, 20.965], [-1.59, 4.594, 16.438], [-1.591, 4.593, 18.388], [-0.0, 3.667, 19.013], [-0.0, 3.634, 15.824], [-1.589, 4.594, 21.604], [-1.588, 4.594, 23.558], [-0.0, 3.671, 24.197], [-0.0, 3.672, 20.965], [3.182, 1.836, 16.438], [3.182, 1.837, 18.388], [4.779, 0.922, 19.013], [4.808, 0.939, 15.824], [3.182, 1.835, 21.604], [3.182, 1.834, 23.558], [4.776, 0.92, 24.197], [4.775, 0.92, 20.965], [1.59, 4.594, 16.438], [1.591, 4.593, 18.388], [3.182, 3.674, 19.022], [3.182, 3.674, 15.804], [1.589, 4.594, 21.604], [1.588, 4.594, 23.558], [3.182, 3.674, 24.187], [3.182, 3.674, 20.974], [-0.0, 1.837, 26.766], [-0.0, 1.837, 28.663], [1.585, 0.922, 29.343], [1.556, 0.939, 26.155], [-1.59, 4.594, 26.769], [-1.591, 4.593, 28.718], [-0.0, 3.667, 29.343], [-0.0, 3.634, 26.155], [3.182, 1.836, 26.769], [3.182, 1.837, 28.718], [4.779, 0.922, 29.343], [4.808, 0.939, 26.155], [1.59, 4.594, 26.769], [1.591, 4.593, 28.718], [3.182, 3.674, 29.352], [3.182, 3.674, 26.134]]}, "superlattice_after_relaxing": {"cell_A": [[6.364, 0.0, 0.0], [-3.182, 5.511, 0.0], [0.0, 0.0, 30.649]], "symbols": ["In", "N", "Al", "N", "Al", "N", "Ga", "N", "Al", "N", "Ga", "N", "Al", "N", "Al", "N", "Ga", "N", "Al", "N", "Al", "N", "Al", "N", "Al", "N", "Ga", "N", "Al", "N", "Al", "N", "In", "N", "Al", "N", "Al", "N", "Ga", "N", "Ga", "N", "Al", "N", "Al", "N", "Ga", "N", "Al", "N", "Ga", "N", "Ga", "N", "Ga", "N", "Ga", "N", "Ga", "N", "Ga", "N", "Ga", "N", "Ga", "N", "Ga", "N", "Ga", "N", "Ga", "N", "Ga", "N", "Ga", "N", "Ga", "N", "Ga", "N", "Al", "N", "Ga", "N", "Ga", "N", "Ga", "N", "Ga", "N", "Ga", "N", "Ga", "N", "Ga", "N"], "positions_A": [[-0.0, 1.839, 1.281], [-0.0, 1.799, 3.403], [1.603, 0.909, 3.853], [1.683, 0.83, 0.583], [-0.004, 1.833, 6.299], [-0.037, 1.859, 8.207], [1.606, 0.91, 8.773], [1.6, 0.908, 5.746], [-1.58, 4.604, 1.243], [-1.588, 4.643, 3.152], [0.001, 3.704, 3.837], [-0.001, 3.819, 0.614], [-1.598, 4.589, 6.321], [-1.603, 4.545, 8.195], [-0.001, 3.695, 8.78], [0.001, 3.688, 5.785], [3.182, 1.825, 1.258], [3.181, 1.794, 3.234], [4.76, 0.908, 3.85], [4.681, 0.83, 0.582], [3.183, 1.841, 6.307], [3.216, 1.872, 8.188], [4.755, 0.908, 8.768], [4.761, 0.905, 5.74], [1.579, 4.604, 1.241], [1.587, 4.643, 3.149], [3.18, 3.686, 3.787], [3.182, 3.716, 0.678], [1.596, 4.592, 6.328], [1.6, 4.586, 8.21], [3.18, 3.676, 8.814], [3.179, 3.679, 5.744], [-0.011, 1.839, 11.349], [0.0, 1.794, 13.468], [1.602, 0.903, 13.925], [1.684, 0.826, 10.697], [-1.579, 4.592, 11.324], [-1.584, 4.631, 13.237], [0.003, 3.694, 13.924], [-0.001, 3.816, 10.665], [3.189, 1.824, 11.344], [3.186, 1.79, 13.318], [4.765, 0.904, 13.931], [4.677, 0.824, 10.636], [1.577, 4.6, 11.313], [1.587, 4.637, 13.23], [3.182, 3.68, 13.87], [3.181, 3.712, 10.731], [0.002, 1.823, 16.417], [0.001, 1.83, 18.326], [1.584, 0.921, 19.01], [1.569, 0.923, 15.817], [0.001, 1.836, 21.6], [0.0, 1.838, 23.549], [1.588, 0.922, 24.188], [1.589, 0.92, 20.965], [-1.591, 4.592, 16.461], [-1.592, 4.59, 18.407], [0.001, 3.658, 19.008], [0.002, 3.642, 15.87], [-1.586, 4.594, 21.595], [-1.585, 4.597, 23.552], [0.001, 3.672, 24.186], [0.001, 3.668, 20.964], [3.183, 1.828, 16.442], [3.183, 1.834, 18.394], [4.782, 0.922, 19.011], [4.798, 0.922, 15.821], [3.183, 1.831, 21.598], [3.182, 1.832, 23.554], [4.777, 0.922, 24.188], [4.777, 0.92, 20.965], [1.593, 4.592, 16.464], [1.594, 4.59, 18.409], [3.183, 3.669, 19.03], [3.182, 3.673, 15.822], [1.588, 4.594, 21.595], [1.587, 4.597, 23.552], [3.182, 3.676, 24.162], [3.183, 3.672, 20.982], [0.0, 1.842, 26.757], [0.0, 1.845, 28.667], [1.601, 0.916, 29.299], [1.555, 0.943, 26.148], [-1.594, 4.592, 26.741], [-1.599, 4.59, 28.685], [-0.0, 3.693, 29.311], [0.0, 3.635, 26.145], [3.182, 1.847, 26.742], [3.182, 1.855, 28.69], [4.762, 0.917, 29.298], [4.81, 0.943, 26.149], [1.594, 4.593, 26.741], [1.599, 4.59, 28.686], [3.182, 3.682, 29.346], [3.182, 3.678, 26.108]]}, "run_times": ["r²SCAN+rVV10 relaxation of a strained layer in VASP, 2 runs (32 atoms): 1,335 to 1,805 s each on 16 vCPUs (AMD EPYC, Intel Xeon).", "r²SCAN and HSE06 levels of a strained layer in VASP, 2 runs (32 atoms): 1,306 to 3,605 s each on 16 vCPUs (AMD EPYC, Intel Xeon).", "r²SCAN levels of a strained layer, without and with spin–orbit coupling, in VASP, 2 runs (32 atoms): 585 to 864 s each on 16 vCPUs (Intel Xeon).", "r²SCAN relaxation of the superlattice in VASP, 2 runs (96 atoms): 2,895 to 3,620 s each on 60 vCPUs (AMD EPYC)."]}